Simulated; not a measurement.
{"formula": "NiPdGe", "space_group": "P4/nmm", "property": "dilute substitutional solute", "of": {"solute": "P"}, "method": {"name": "r²SCAN supercell, relaxed in a fixed cell and corrected for its strain", "program": "dft", "known_error": "In pure non-magnetic metals, plain r²SCAN missed 22 measured heats of solution by 0.13 eV on average and up to 0.5, 32 changes of volume by 0.6 Å³ and up to 3.8, with transition metals' the worst, and 18 bindings with a vacancy by 0.07 eV and up to 0.2, and all three heats at saturation were 0.3 to 0.7 eV too high; no compound was checked."}, "notes": ["One atom of P took the place of one of Ge or Pd or Ni in a supercell of 48 atoms that repeats every 9.5 Å, and the atoms were relaxed in the fixed cell. Each of three unlike sites was calculated."], "caution": "The crystal's structure or ground state is in some doubt; see the notes after the results.", "structure": {"origin_choice": 2, "cell": {"a": 3.609, "c": 6.214}, "sites": [["Ni", "2a", 0.75, 0.25, 0], ["Pd", "2c", 0.25, 0.25, 0.3604], ["Ge", "2c", 0.25, 0.25, 0.7561]], "relaxed_in": "r²SCAN", "starting_structure": "a calculated one from the Materials Project"}, "values": {"replaces": "Ge", "heat_of_solution_from_its_element_eV": -1.26, "chemical_potential_of_the_replaced_atom_for_that_heat_from_its_element_eV": -1.06, "heat_of_solution_at_saturation_eV": 0.31, "change_of_volume_Å3_per_solute_atom": -2.3}, "ground_state": {"method": "r²SCAN", "program": "dft", "energy_above_hull_meV_per_atom": 0, "magnetic_order": "none"}, "notes_on_the_results": {"notes": ["Its heat of solution on Ge is −1.26 eV, counted from black P (space group Cmce; measured enthalpies usually start from red P or else from white P, which lies higher), so dissolving it gives off heat. That is for the growth of the host that favours the solute most, with a chemical potential, counted from the element at 0 K, of −1.06 eV for Ge, in equilibrium with elemental Ni and solid Pd₂Ge from the Materials Project. The heat would be 1.49 eV on Pd and 2.81 eV on Ni, in the growth that favours each. So those differences needn't be site preferences. The P prefers the site of Ge to that of Pd by 3.28 eV where the host is grown poorest in Ge, and the site of Ge to that of Pd by 1.75 eV where it is poorest in Pd or Ni. At saturation the heat on Ge is 0.31 eV, with chemical potentials, counted from the elements at 0 K, of −0.62 eV for P and −0.11 eV for Ge, in equilibrium with solid Pd₂Ge from the Materials Project and solid Ni₂P from Alexandria. That heat depends on how stable solid Ni₂P really is, for which only a predicted structure was used. The higher the heat at saturation, the less dissolves.", "With the P on Ge, relaxing moves the nearest atoms: 4 Ni by 0.07 Å inwards; 5 Pd by up to 0.20 Å inwards. The P ends 0.10 Å off the site, and as nearest neighbours has 4 Ni at 2.23 Å and 5 Pd at 2.37 to 2.69 Å. By the cell's stress and the host's bulk modulus, each atom of P would shrink the crystal by 2.3 Å³, or 17% of a mean atom's volume. This state has no moments, and no run started with one on the solute.", "On Pd the P would change the volume by +4.8 Å³, ends 0.84 Å off the site, and has 4 Ni at 2.29 Å and 4 Ge at 2.62 Å. On Ni it would change the volume by +7.9 Å³, and has 4 Ni at 2.43 Å, 4 Ge at 2.56 Å and 4 Pd at 2.87 Å.", "No site between the atoms was calculated. Each cell was relaxed again after the P had been pushed 0.3 Å off its place, so that no symmetry could hold it. That gained no more than 0.02 eV. A lower form may still have been missed. Zero-point motion and the entropy of vibrations are left out.", "The remaining notes are on the crystal's structure and ground state.", "Learned potentials relaxed some other structures of this formula and put them higher, and DFT didn't calculate them, so one may still be lower."]}, "run_times": {"this_property": ["Choice of a supercell: 3 s on 16 vCPUs (AMD EPYC).", "r²SCAN single point, 3 runs (6 atoms, 1,728 k-points): 14 to 16 s each on 4 vCPUs (AMD EPYC), summing to 45 s.", "r²SCAN single point, 6 runs (48 atoms): from 38 s (3×3×3 k-mesh, spin-polarised) to 95 s (6×6×6 k-mesh) on 16 vCPUs (AMD EPYC), summing to 6.3 min.", "r²SCAN relaxation in a fixed cell, 9 runs (48 atoms, 3×3×3 k-mesh): from 27 s (4 steps) to 79 s (6 steps) on 16 vCPUs (AMD EPYC), summing to 6.8 min.", "Together these used 3.6 vCPU-hours.", "Its runs, timed or not, include those on the perfect crystal, but not any shared ones behind its elements' energies and its competing phases."]}}